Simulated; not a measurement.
{"formula": "BaAl4O7", "space_group": "Pnma", "property": "lattice thermal conductivity", "of": {"temperature_K": 300}, "method": {"name": "the phonons' Boltzmann equation with three-phonon, four-phonon and isotope scattering, and wave-like tunnelling between branches, on forces from r²SCAN", "program": "The DFT code, phono3py 4.13 and FourPhonon 1.3, with our own scripts for the force constants", "known_error": "In our test of r²SCAN near 300 K on 44 crystals that are bonded in three dimensions, it lay typically 13% above single crystals' measured values and 50% above polycrystals', and one in ten was off by a factor of 2."}, "notes": ["The crystal is taken as perfectly ordered, and any mixing of its elements on one kind of site, as in a solid solution, would usually lower the conductivity, and greatly if their masses differ widely.", "The conductivity is a mean over directions, for the perfect lattice as it is at 0 K, whether or not that survives to this temperature.", "The force constants were fitted to the forces in 36 randomly displaced supercells, with Born charges found by perturbation theory with r²SCAN.", "The strongest bonds set the cubic forces' share, which says little of a loosely held atom.", "The carriers' medians are weighted by the heat that each mode carries, and that of the free path needn't be the product of the other two. These medians follow whichever modes still carry the heat, so more scattering can raise them.", "Branches are counted from the lowest at each wavevector.", "The phonons' mesh has 81 wavevectors, and a listed mode's share of the heat is that of all its equivalent wavevectors together. The modes nearest Γ also stand for the longer waves that the mesh misses, so their shares, and those of the lowest frequencies, depend on the mesh.", "Tunnelling between branches is in the conductivity, and is left out of the shares of the heat and of the medians.", "The grains' walls are taken to scatter every phonon. The values by axis within one grain have the bulk crystal's tunnelling.", "Wavevectors q are in the reciprocal axes of the conventional cell.", "The remaining notes are on the crystal's structure and ground state.", "The gap in r²SCAN is typically 20 to 30% too narrow, by our tests."], "caution": "The crystal's structure or ground state is in some doubt; see the notes after the results.", "structure": {"cell": {"a": 10.264, "b": 12.891, "c": 4.898}, "sites": [["Ba", "4c", 0.1664, 0.25, 0.2266], ["Al", "8d", 0.0922, 0.6319, 0.2937], ["Al", "8d", 0.1569, 0.0016, 0.7997], ["O", "4c", 0.3384, 0.25, 0.7082], ["O", "8d", 0.0693, 0.1162, 0.8024], ["O", "8d", 0.1097, 0.6134, 0.6454], ["O", "8d", 0.1899, 0.5312, 0.1453]], "relaxed_in": "r²SCAN", "starting_structure": "a calculated one from the Materials Project"}, "values": {"conductivity_W_per_m_K": 2.1, "conductivity_by_axis_W_per_m_K": {"a": 2.1, "b": 1.5, "c": 2.7}, "isotopically_pure_conductivity_W_per_m_K": 2.2, "conductivity_in_100_nm_grains_W_per_m_K": 2.1, "conductivity_by_axis_within_one_100_nm_grain_W_per_m_K": {"a": 2.1, "b": 1.5, "c": 2.6}, "frequency_below_which_heat_is_carried_in_100_nm_grains_cm-1": {"50%": 258, "90%": 524}, "percent_of_heat_by_the_lowest_three_branches_in_100_nm_grains": 12, "lattice_thermal_diffusivity_mm2_per_s": 1.0, "isochoric_heat_capacity_MJ_per_m3_K": 2.07, "heat_carriers": {"median_free_path_nm": 2.3, "median_speed_km_per_s": 2.0, "median_lifetime_ps": 1.3, "percent_of_heat_capacity_that_carries_half_the_heat": 11}, "frequency_below_which_heat_is_carried_cm-1": {"50%": 254, "90%": 517}, "percent_of_heat_by_frequency_cm-1": {"0 to 100": 21, "100 to 200": 15, "200 to 300": 24, "300 to 400": 18, "400 to 500": 11, "500 to 600": 5, "600 to 700": 3, "over 700": 3}, "percent_of_heat_by_branch": {"1": 7, "2": 6, "3": 2, "4": 0, "5": 0, "6": 1, "7 to 144": 84}, "modes_that_carry_the_most_heat": [{"branch": 2, "at": "q = (0, 1/3, 0)", "equivalent_wavevectors": 2, "frequency_cm-1": 25, "speed_km_per_s": 2.9, "lifetime_ps": 15, "percent_of_heat": 2.5}, {"branch": 1, "at": "q = (0, 0, 1/9)", "equivalent_wavevectors": 2, "frequency_cm-1": 22, "speed_km_per_s": 2.8, "lifetime_ps": 18, "percent_of_heat": 2.1}, {"branch": 1, "at": "q = (1/3, 0, 0)", "equivalent_wavevectors": 2, "frequency_cm-1": 29, "speed_km_per_s": 2.5, "lifetime_ps": 6.2, "percent_of_heat": 1.1}, {"branch": 1, "at": "q = (1/3, 0, 1/9)", "equivalent_wavevectors": 4, "frequency_cm-1": 36, "speed_km_per_s": 2.3, "lifetime_ps": 4.8, "percent_of_heat": 1.0}, {"branch": 1, "at": "q = (0, 1/3, 0)", "equivalent_wavevectors": 2, "frequency_cm-1": 22, "speed_km_per_s": 2.3, "lifetime_ps": 8.8, "percent_of_heat": 0.9}, {"branch": 2, "at": "q = (1/3, 0, 0)", "equivalent_wavevectors": 2, "frequency_cm-1": 35, "speed_km_per_s": 2.4, "lifetime_ps": 5.7, "percent_of_heat": 0.9}, {"branch": 3, "at": "q = (0, 0, 1/9)", "equivalent_wavevectors": 2, "frequency_cm-1": 35, "speed_km_per_s": 3.5, "lifetime_ps": 3.9, "percent_of_heat": 0.7}, {"branch": 34, "at": "q = (1/3, 1/3, 1/3)", "equivalent_wavevectors": 8, "frequency_cm-1": 199, "speed_km_per_s": 3.3, "lifetime_ps": 1.5, "percent_of_heat": 0.7}], "heat_capacity_weighted_anharmonic_linewidth_percent_of_frequency": 3.4, "cubic_forces_at_classical_thermal_displacements_percent_of_harmonic": 15, "four_phonon_percent_of_heat_carrying_phonons_scattering": 11, "tunnelling_percent_of_conductivity": 32}, "ground_state": {"method": "r²SCAN", "program": "dft", "energy_above_hull_meV_per_atom": 40, "magnetic_order": "none"}, "notes_on_the_results": {"notes": ["The conductivity would be 10% higher without four-phonon scattering, and unchanged in the relaxation-time approximation.", "Our own correction for the longest sound waves, which phono3py's mesh samples poorly, gives 3% of the conductivity.", "Tunnelling isn't calculated again for the mean values without four-phonon scattering, with one isotope of each element and in grains, but is held at 0.69 W/(m K).", "By the fitted force constants, the lowest optical mode at Γ is 43 cm⁻¹, with 97% of its kinetic energy on Ba; and the lowest mode of the waves that double the cell, at q = (0, 1/2, 0), is 30 cm⁻¹, moving the atoms mostly along a, with 66% of its kinetic energy on Ba, 18% on O and 16% on Al. Under 40 cm⁻¹ the fit can be off by tens of cm⁻¹, and can hide a weak instability.", "A separate calculation of its harmonic spectrum, by frozen waves, found no imaginary mode at its own wavevectors.", "The remaining notes are on the crystal's structure and ground state.", "The crystal's relaxation began in space group Pmc2_1 with 48 atoms in the primitive cell, and ended within 0.03 Å of the higher symmetry of space group Pnma.", "Another structure of this formula, one built by analogy with a form of SrAl₄O₇, in space group C2/c, lies 24 meV per atom below the crystal."]}, "run_times": {"this_property": ["Drawing of randomly displaced supercells: 3 s on 4 vCPUs (AMD EPYC).", "r²SCAN single point, 40 runs: from 11 s (144 atoms, 2 k-points) to 49 s (240 atoms, 4 k-points) on 16 vCPUs (AMD EPYC), summing to 15 min.", "r²SCAN DFPT permittivity and Born charges with their ground state (48 atoms, 16 k-points, further k-points of its own for the field's response): 36 s on 16 vCPUs (AMD EPYC).", "phono3py and FourPhonon, phonon Boltzmann transport with three-phonon scattering and randomly sampled four-phonon processes, after a fit of force constants to given forces (48 atoms, 81 three-phonon q-points): 12 min on 16 vCPUs (AMD EPYC).", "Together these used 7.5 vCPU-hours."]}}